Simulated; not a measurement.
{"formula": "SnO2", "space_group": "P4_2/mnm", "property": "point defect", "of": {"defect": "Nb on Sn's site"}, "method": {"name": "HSE06 supercell at one k-point, with the atoms relaxed from where r²SCAN left them after a search in PBEsol, and corrected for its size, with r²SCAN's changes of energy in a larger supercell of 144 atoms", "program": "VASP 6.6.1, with our DFT code for the band gap and the permittivities, and pydefect 0.10.1 for the correction", "known_error": "Twenty donors' levels were 0.13 eV from measured ones on average, but the eight deeper than 0.1 eV were 0.3 off and the worst 1.2; those tests had no larger supercell and no relaxation in the hybrid."}, "notes": ["Charges from +1 to −1 were calculated, in a supercell of 72 atoms whose images lie 9.5 Å apart. There, at one mean-value k-point, away from Γ, VASP relaxed eight defect structures with PBEsol, and then, with r²SCAN, the best at each charge that the defect held. A relaxation stops, often at its first step in the second functional, once it is predicted to gain under 4 meV more in the first or 8 meV in the second, and that gain is counted. One that runs out of steps may have up to 50 meV left. The size correction (after Kumagai and Oba) uses a static permittivity of 9.6 to 11.9 by axis.", "Where Nb has a partly filled d or f shell, its levels are less sure, since its starting structures and spins are r²SCAN's, and a hybrid too can misplace such a shell.", "A DX centre isn't ruled out, since the search has missed that deep state of charge −1 in other such donors. Only the nearest neighbours are listed, so longer bonds may be left out.", "The remaining notes are on the crystal's structure and ground state.", "The gap of an oxide of Zn, Cd, In or tetravalent Sn in r²SCAN is often half the real one."], "caution": "Some of these results are doubtful; see the notes after them.", "structure": {"cell": {"a": 4.76, "c": 3.201}, "sites": [["Sn", "2a", 0, 0, 0], ["O", "4f", 0.3059, 0.3059, 0]], "relaxed_in": "r²SCAN", "starting_structure": "a measured one from the Crystallography Open Database"}, "values": {"host_band_gap_eV": 2.84, "stable_charges": [1, 0], "further_charges_may_be_stable": true, "transition_levels": [{"charges": "+1/0", "above_valence_band_eV": 2.81, "below_conduction_band_eV": 0.03, "kind": "shallow donor"}]}, "ground_state": {"method": "r²SCAN", "program": "our DFT code", "energy_above_hull_meV_per_atom": 0, "magnetic_order": "none"}, "notes_on_the_results": {"notes": ["VASP then relaxed the perfect cell and three of the defect's structures in HSE06, on the same lattice. The perfect cell's atoms hardly moved. The valence-band top is the perfect cell's highest level, moved by r²SCAN's step from its k-point to the true top, and the gap of 2.8 eV is HSE06's by our DFT code. These values leave out spin–orbit coupling, which hardly changes the ground state's gap.", "With r²SCAN, VASP also relaxed the states that are stable or nearly so in a larger supercell, of 144 atoms whose images lie 13.5 Å apart, and corrected them likewise. That changed their energies by +0.03 eV at +1 and −0.03 eV at 0. HSE06 wasn't run in that cell, and its energies at those charges are given the same changes.", "As the Fermi level rises through the gap, the defect's charge goes from +1 to 0. (+1/0) is shallow: no deeper state of its electron was found, and a hydrogen-like model with a calculated band mass of 0.22 free-electron masses binds it by roughly 0.025 eV. No negative state was found to be stable in the gap (but no starting structure put a second electron into the first one's distortion).", "Counting from the valence-band top, the study from r²SCAN's energies, in the same gap, has (+1/0) at 2.58 eV. That study's energy at a charge of 0 isn't plain r²SCAN's, whose self-interaction tends to spread a carrier. The trapped electron's energy is taken from its orbital, as calculated in the same structure without that carrier.", "At a charge of +1, it has 6 O at 2.00 Å, where Sn had 6 O at 2.06 Å.", "The defect's own relaxation in HSE06 gained 0.01 eV at +1 and 0.00 eV at 0.", "A shallow level's depth isn't the hybrid's own, since the model takes its mass and permittivity from the study in r²SCAN. HSE06 often makes so wide a gap too narrow, by a few tenths of an eV or, in the widest, by over 2 eV, so levels may lie further from one edge or both than is given, and one just inside the true gap may be missed."]}, "run_times": {"this_property": ["Our DFT code, r²SCAN single point (6 atoms, 175 k-points): 2 s on 4 vCPUs (AMD EPYC).", "Our DFT code, HSE06 single point (6 atoms, 175 k-points): 9 s on 16 vCPUs (AMD EPYC).", "Our DFT code, r²SCAN single point with band energies (6 atoms, 250 k-points, bands at 4 k-points): 5 s on 4 vCPUs (AMD EPYC).", "Our DFT code, r²SCAN DFPT Γ-point phonons, permittivity and Born charges with their ground state (6 atoms, 192 k-points, further k-points of its own for the field's response): 4 s on one H100 GPU.", "pydefect, finite-size charge corrections, 15 runs: 2 to 4 s each on 4 vCPUs, summing to 35 s.", "Its runs, timed or not, include those on the perfect crystal, and the semilocal search for the defect's structures."]}}